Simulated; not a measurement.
{"defect": "interstitial Na", "place": "1.4 Å into the amorphous Si₄O₅N₂ from interface 2, Si(001) under Si₄O₅N₂", "stack": "Si₄O₅N₂ on Si(001)", "series": ["an interstitial at one place by the interface (at atom O121) in a stack of Si₄O₅N₂ on Si(001), by its element"], "model": "The clean cell has 236 atoms and is 11.5 × 11.5 Å in the plane. It repeats 18 Å of Si and 11 Å of amorphous Si₄O₅N₂, with no vacuum. In the plane the Si has r²SCAN's lattice constant (a = 5.444 Å). The film is one small, fully bonded network of about 2.4 g/cm³, which stands in for the glass. The channel's atoms with one, two and three bonds to O or N number 4, 4 and 1 at interface 1, and 4, 5 and 3 at interface 2. The cell is one of 48 networks that were annealed by switching bonds under a model of springs, with six H atoms on chosen sorts of site. The learned potential PET-MAD relaxed the lowest, and r²SCAN chose among eight for a low energy, a clean gap, a small field in the channel and a usual density. The cell was aged until 47 anneals and pushes with PET-MAD proposed nothing that r²SCAN put 0.01 eV lower. r²SCAN then relaxed its atoms and its period. A real interface has many local structures, and this is only one.", "method": "Plane-wave PAW DFT in our DFT code, with waves that fade out about a cutoff of 510 eV and end at 561, the one k-point (¼, ¼, ¼) and 0.01 eV of Gaussian smearing. The meta-GGA r²SCAN and the screened hybrid HSE06 each relaxed all the atoms, at a fixed lattice. The learned potential PET-MAD, which knows no charge, relaxed 74 starts near this site and proposed 21 forms. Rough neutral single points, and then the relaxed states' orbitals, suggested which charges could be stable with the Fermi level between about -1.6 and 2.7 eV on HSE06's scale below. No charge past ±4 was tried, nor past ±2 in a cell that differs from the clean one only by an O atom or an added H. r²SCAN relaxed the likeliest forms, and some that were built by rule, with the charge +1 or 0. In each charge that it held, it also relaxed any new form among the lowest two that another learned potential found from those forms and 32 or more distortions. That search had two rounds, whose starts and forms are counted together, repeats included. The second had more and other distortions, and handed up to twice as many forms to r²SCAN. HSE06 relaxed the lowest of them and further starts, with the charge +1 or 0. Each charge's lowest state was then solved again, in every functional, with a free spin and a search for lower electronic states. A charge counts only if it stays at the defect. Its periodic images are removed by this study's own solution of Komsa and Pasquarello's model, with a Gaussian charge and a fitted dipole between layers of calculated permittivity, lined up at the far atoms. As a check, HSE06 relaxed each state again in a cell of twice the area, without that search. A layer's band edges are calculated apart, in the same functional on a k-mesh, and lined up by the potential at its inner atoms. They are the bulk material's, and lack a thin layer's confinement, though a monolayer's are those of the lone sheet. A crystal's have r²SCAN's shift from spin–orbit coupling, which nothing else has, and a glass's lie in the tails of its bands. No energy has vibrations or temperature.", "known_errors": "Against 10 measured levels of dangling bonds at Si and SiC under SiO₂, HSE06 was 0.58 eV off on average (28% of the gap). That failed our check, as it did no better between like cases than predicting no change. On Si its +1/0 levels were on average 0.31 eV too low (28%), and its 0/−1 levels 0.13 eV too high (12%). On SiC those of a C adatom over a second-layer C, which may not be the measured centre, were 2.01 eV too high (62%). Against 46 measured levels of main-group defects in bulk crystals, placed in the middle of such stacks' channels, HSE06 gave a value for 43, and was 0.13 eV off on average (7% of the gap). That missed our marks, but beat predicting no change between like cases. Against 24 measured levels of transition metals placed likewise, HSE06 was 0.18 eV off on average (13% of the gap). That passed our check. Against 9 measured levels in insulators, which are less surely assigned, HSE06 gave a value for 7, and was 0.54 eV off on average (8% of the insulator's calculated gap), mostly too low. That missed our marks, but beat predicting no change between like cases. Against 36 measured valence offsets at insulators, HSE06 was 0.73 eV off on average (36% of their size), mostly too low. That missed our marks, but beat predicting no change between like cases. HSE06's isotropic hyperfine couplings were a median of 22% from 9 measured ones. That missed our marks, but beat predicting no change between like cases. A 4×4 k-mesh moved r²SCAN's formation energies of seven defects by up to 0.03 eV (about 1%) in a stack on Si that is 12 Å wide, and a Si vacancy's by 0.18 eV (about 5%) in one of 11 Å. The search for forms had one round unless the method says two, and it can miss a lower one, above all in a glass. After one round, a harder search put some charge over 0.1 eV lower in r²SCAN in 18 of 70 random defects, by 0.55 eV on average (19% of those formation energies) and up to 1.3. After two, a third round did so in 8 of 50 others, by 0.47 eV on average (23% of those formation energies) and up to 1.0. A state with fewer than two unpaired electrons had our DFT code's light search for lower electronic states, and its standard one lowered none of 180 such states. In 139 defects, VASP's r²SCAN levels on the same structures differed by 0.02 eV on average (0.8% of the first layer's HSE06 gap).", "notes": ["None of the other charges that were tried gave HSE06 a deep level in that range. This cell can't show a shallow level.", "The defect may have further levels in its own layer's wider gap, since a charge whose orbital lies in the bands of Si can't be kept on it here."], "conventions": "Edges, levels and orbitals count from each functional's own valence edge of Si, where that layer comes nearest to the defect. A formation energy has the Fermi level there, and exchanges atoms with bcc Na. A solid element has its r²SCAN structure, a dense k-mesh, and no spin unless it's Cr, Mn, Fe, Co or Ni. A hybrid's energy for a metal is a doubtful zero, as the program often warned there of an unstable state, and its search lowered Co and Ni by 0.1 to 0.3 eV an atom. Atoms keep their numbers in the clean stack. The near atoms' places count from the defect's centre, with z across the layers. Each is at its periodic image nearest that, so a bond may cross the cell's edge. An IAO charge is an atom's charge in our DFT code's intrinsic atomic orbitals.", "band_edges_eV": {"HSE06": {"Si": {"valence": 0.0, "conduction": 1.13}, "amorphous Si₄O₅N₂": {"valence": -2.26, "conduction": 3.75}}, "HISS": {"Si": {"valence": 0.0, "conduction": 1.41}, "amorphous Si₄O₅N₂": {"valence": -2.59, "conduction": 4.27}}, "TASK": {"Si": {"valence": 0.0, "conduction": 1.0}, "amorphous Si₄O₅N₂": {"valence": -2.18, "conduction": 4.45}}, "r²SCAN": {"Si": {"valence": 0.0, "conduction": 0.76}, "amorphous Si₄O₅N₂": {"valence": -1.85, "conduction": 3.18}}, "G₀W₀ from HSE06, in the bulk crystal, on HSE06's scale, with no like correction to the defect's levels": {"known_error": "G₀W₀'s edges aren't shown to be better than the hybrids'. It has no vertex terms or vibrations, its gap of Si is 1.41 eV, or 26% over the 1.12 measured at room temperature, and a start from r²SCAN made seven crystals' gaps 6 to 15% narrower.", "Si": {"valence": -0.55, "conduction": 0.86}}}, "lowest held charges as the Fermi level rises through the gap of Si": {"HSE06": ["+1"], "HISS": ["+1"], "TASK": ["+1"], "r²SCAN": ["+1"]}, "charge_states": [{"charge": "+1", "formation_energy_eV": {"HSE06": -0.91, "HISS": -1.15, "r²SCAN": -0.81}, "in_HSE06": {"net_spin_moment_mu_B": 0, "atoms": [{"atom": "Na237", "bonds_angstrom": {"O232": 2.259, "O228": 2.269, "O121": 2.313, "O217": 2.338, "O208": 2.343, "O221": 2.694}, "iao_charge": 0.82}], "new_bonds_angstrom": {"O121–Na237": 2.31, "O208–Na237": 2.34, "O217–Na237": 2.34, "O221–Na237": 2.69, "O228–Na237": 2.27, "O232–Na237": 2.26}, "largest_move_of_a_host_atom_angstrom": {"within 5 Å": 0.29, "beyond": 0.15}, "included_correction_for_periodic_images_eV": 0.13, "near_atoms_angstrom": {"Na237": [0.0, 0.0, 0.0], "O232": [0.76, 1.94, 0.88], "O228": [-1.15, -1.59, -1.14], "O121": [0.97, -0.35, 2.07], "O217": [1.03, 0.0, -2.1], "O208": [-1.73, 0.97, -1.25], "Si3": [0.45, 1.18, 2.29], "O221": [2.69, -0.03, -0.1], "Si153": [2.2, -0.93, -1.39], "Si181": [-0.22, -2.79, -0.51], "H122": [-2.26, 1.31, 1.13], "Si159": [-2.32, -0.52, -1.58], "N130": [1.48, -2.34, -0.71], "N142": [-0.42, -2.95, 1.22], "Si184": [0.84, 3.11, -0.24], "Si170": [1.12, 1.51, -2.78], "Si2": [-1.87, 1.14, 2.54]}}, "change of HSE06's formation energy in a cell of twice the area, eV": -0.01, "higher_forms_without_the_electronic_search": {"r²SCAN": [{"eV_higher": 0.87, "net_spin_moment_mu_B": 0, "new_bonds_angstrom": {"Si2–O233": 1.79, "Si3–Si162": 2.39, "O121–Na237": 2.24, "H122–Na237": 2.16, "O208–Na237": 2.42, "O228–Na237": 2.37, "O232–Na237": 2.26}, "broken_bonds_angstrom": {"Si2–Si3": 4.8}}, {"eV_higher": 1.16, "net_spin_moment_mu_B": 0, "new_bonds_angstrom": {"Si2–O232": 1.66, "Si3–Si184": 2.4, "Si11–Na237": 3.11, "O121–Na237": 2.36, "N142–Na237": 2.6, "O208–Na237": 2.49, "O228–Na237": 2.32, "O232–Na237": 2.38}, "broken_bonds_angstrom": {"Si2–Si3": 3.25, "Si184–O232": 3.05}}]}}], "charges_tried_and_not_held": {"HSE06": {"0": "an electron lay in the stack's own empty states, wholly or in part"}, "r²SCAN": {"0": "an electron lay in the stack's own empty states, wholly or in part"}}, "agreement_of_the_functionals": {"formation_energies_of_one_sign": "1 of 1"}, "run_times": ["r²SCAN relaxation in our DFT code, 13 runs (236 to 237 atoms): 60 to 320 s each on 16 vCPUs (AMD EPYC, AMD EPYC 9755, Intel Xeon).", "search of the defect's forms with the learned potential PET-MAD, 2 runs (237 atoms): 404 to 476 s each on 16 vCPUs (AMD EPYC, Intel Xeon).", "r²SCAN single point with a search for lower states in our DFT code, 2 runs (236 to 237 atoms): 93 to 225 s each on 16 vCPUs (AMD EPYC, Intel Xeon).", "r²SCAN rough single points on the proposed forms in our DFT code, 6 runs (237 atoms): 70 to 205 s each on 16 vCPUs (AMD EPYC, Intel Xeon).", "relaxations with a learned potential, and not DFT, 2 runs (237 atoms): 8 to 15 s each on one shared H100.", "HSE06 relaxation in our DFT code, 3 runs (236 to 237 atoms): 211 to 1,340 s each on 16 vCPUs (AMD EPYC, Intel Xeon).", "HSE06 single point with a search for lower states in our DFT code (236 atoms): 29 s on one H200.", "HSE06 single point with a search for lower states in our DFT code (237 atoms): 33 s on one H100.", "HISS single point with a search for lower states in our DFT code (237 atoms): 62 s on one H100.", "HISS single point with a search for lower states in our DFT code (236 atoms): 48 s on one H200.", "TASK single point with a search for lower states in our DFT code (237 atoms): 12 s on one H100.", "TASK single point with a search for lower states in our DFT code (236 atoms): 90 s on 16 vCPUs (AMD EPYC).", "HSE06 relaxation in our DFT code (472 atoms): 36 s on one H200.", "HSE06 relaxation in our DFT code (473 atoms): 34 s on one H100."]}